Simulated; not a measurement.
{"formula": "NiPtAu2Sn6", "space_group": "P2_1/c", "property": "relaxed structure and formation energy", "method": {"name": "r²SCAN", "program": "dft", "known_error": "On alloys and other crystals with few anions or none in our tests, it missed measured formation enthalpies by 0.05 eV per atom and volumes by 1.5% on average. Its competing phases and elements may have used any of our builds. Put on one zero, their energies agreed within 0.13 meV per atom in nine of ten, but about one magnetic run in fifty ended in another state."}, "notes": ["The values with spin–orbit coupling rest on a further run, with no atom moved. All the others leave it out.", "The hull is built from a list of measured and predicted phases of these elements, in the same method. Most of those were relaxed by a learned potential and then loosely by DFT, which in a few left the potential's cell as it was.", "In our tests the cohesive energies of 22 transition metals missed by 0.4 eV per atom on average, and a compound carries its elements' errors in proportion.", "The states at the Fermi level are averaged over about 0.1 eV.", "A label such as Sn1 counts that element's sites, in the structure's order.", "Our list of phases has no other structure of this formula, so none was compared.", "r²SCAN puts grey tin, the reference for Sn, about 0.1 eV per atom too far below white tin, the metal (against the real difference in Mehl et al., arXiv:2010.07168). So a metal's formation energy can be about 0.1 eV too high for each Sn atom, as our fit to measured intermetallics also finds, with a wide scatter. That changes its energy above the hull only where elemental Sn is a competing phase."], "structure": {"cell": {"a": 7.12, "b": 6.542, "c": 11.758, "beta": 125.7}, "sites": [["Ni", "2a", 0, 0, 0], ["Pt", "2d", 0.5, 0, 0.5], ["Au", "4e", 0.2197, 0.1398, 0.7371], ["Sn", "4e", 0.1002, 0.1826, 0.4198], ["Sn", "4e", 0.225, 0.6693, 0.4123], ["Sn", "4e", 0.3924, 0.5244, 0.7396]], "relaxed_in": "r²SCAN", "before_relaxation": {"source": "a calculated one from the Alexandria database", "space_group": "P2_1/c", "cell": {"a": 7.188, "b": 6.603, "c": 11.819, "beta": 125.91}, "sites": [["Ni", "2a", 0, 0, 0], ["Pt", "2d", 0.5, 0, 0.5], ["Au", "4e", 0.2072, 0.1606, 0.7279], ["Sn", "4e", 0.0968, 0.1712, 0.4232], ["Sn", "4e", 0.2463, 0.651, 0.4176], ["Sn", "4e", 0.3929, 0.5449, 0.74]]}}, "values": {"formation_energy_eV_per_atom": -0.17, "energy_above_hull_meV_per_atom": 69, "cohesive_energy_eV_per_atom": 3.84, "band_gap_eV": 0.0, "states_at_fermi_level_per_eV_per_atom": 0.36, "unenhanced_sommerfeld_coefficient_mJ_per_K2_per_mol_of_atoms": 0.84, "density_g_per_cm3": 10.16, "volume_Å3_per_atom": 22.24, "magnetic_order": "none", "formation_energy_with_spin_orbit_eV_per_atom": -0.166, "band_gap_with_spin_orbit_eV": 0.0, "states_at_fermi_level_with_spin_orbit_per_eV_per_atom": 0.36, "dimensions_of_bonding": 3, "is_polar": false, "nearest_neighbours_Å": {"Ni–Sn": 2.55, "Pt–Sn": 2.69, "Au–Sn": 2.72}, "neighbours": {"Ni": "6 Sn (2 at 2.55, 2 at 2.57 and 2 at 2.60 Å) [octahedron, angles 80 to 100°]", "Pt": "6 Sn (4 at 2.69 and 2 at 2.70 Å) [octahedron, angles 81 to 99°]", "Au": "7 Sn at 2.72 to 3.32 Å and 1 Ni at 3.27 Å", "Sn1": "1 Ni at 2.55 Å, 1 Pt at 2.70 Å, 3 Au (1 at 2.85, 1 at 2.97 and 1 at 3.32 Å) and 2 Sn at 3.17 and 3.32 Å", "Sn2": "1 Ni at 2.60 Å, 1 Pt at 2.69 Å, 2 Au at 2.86 and 2.87 Å and 2 Sn at 3.17 and 3.32 Å", "Sn3": "1 Ni at 2.57 Å, 1 Pt at 2.69 Å and 2 Au at 2.72 and 2.79 Å"}, "shortest_distances_of_other_pairs_Å": {"Pt–Au": 3.45}, "lowest_mixture_of_other_formulas": [{"formula": "NiAuSn2", "space_group": "P-3m1", "share_of_atoms": 0.4, "formation_energy_eV_per_atom": -0.196, "structure_is_from": "the Materials Project"}, {"formula": "PtSn2", "space_group": "Fm-3m", "share_of_atoms": 0.3, "formation_energy_eV_per_atom": -0.438, "structure_is_from": "the Materials Project"}, {"formula": "Au2Sn3", "space_group": "Pnma", "share_of_atoms": 0.25, "formation_energy_eV_per_atom": -0.115, "structure_is_from": "our own calculations"}, {"formula": "Sn", "share_of_atoms": 0.05}], "energy_above_that_mixture_meV_per_atom": 69}, "notes_on_the_results": {"notes": ["DFT reaches this structure both by itself and after a learned potential has taken the relaxation's first steps. No distortion of lower symmetry was looked for, except any that an order of spins or orbitals brings, so the crystal may be unstable against one.", "The formation energy is relative to ferromagnetic fcc Ni, fcc Pt, fcc Au and grey Sn.", "No lower state came from starting with parallel or opposed spins."]}, "run_times": {"relaxation_and_ground_state": ["The learned potential PET-OMat, first guess at the structure, which DFT may not use (20 atoms): 12 s on 4 vCPUs (AMD EPYC).", "r²SCAN single point, 2 runs (20 atoms, 24 k-points, spin-polarised): 72 s to 2.2 min each on 4 vCPUs (Intel Xeon).", "r²SCAN single point, 13 runs: from 12 s (20 atoms, 72 k-points, light settings) to 83 s (40 atoms, 40 k-points, spin-polarised, light settings) on 16 vCPUs, summing to 8.0 min.", "r²SCAN relaxation, 3 runs (20 atoms): from 29 s (36 k-points, 6 steps) to 71 s (200 k-points, 6 steps) on 16 vCPUs (Intel Xeon), summing to 2.8 min.", "r²SCAN single point with band energies (20 atoms, 96 k-points, bands at 174 k-points): 29 s on 16 vCPUs (AMD EPYC).", "r²SCAN single point with density of states (20 atoms, 48 k-points, 384-point k-mesh for the density of states): 1.9 min on 16 vCPUs (Intel Xeon).", "r²SCAN+SOC single point with density of states (20 atoms, 48 k-points, 384-point k-mesh for the density of states): 2.6 min on 16 vCPUs (Intel Xeon).", "Together these used 4.5 vCPU-hours."]}}